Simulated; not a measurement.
{"formula": "Sr5Bi2Sb2", "space_group": "Cmce", "property": "a calculation that gave no result", "of": {"calculation": "an absorption spectrum with spin–orbit coupling", "settings": {"gap": "HSE06", "wavelength": 589, "thickness": 500}}, "method": {"name": "an absorption spectrum with spin–orbit coupling, for the crystal as relaxed in r²SCAN+rVV10", "program": "dft"}, "notes": ["The remaining notes are on the crystal's structure and ground state.", "The ground state's two gaps alone don't show whether spin–orbit coupling has inverted the bands.", "Without spin–orbit coupling, the gap in r²SCAN+rVV10 of a compound of Pb, Bi or Po can be far wider than the real one, as it is in PbTe and Bi₂Te₃."], "structure": {"cell": {"a": 17.157, "b": 8.697, "c": 8.717}, "sites": [["Sr", "4a", 0, 0, 0], ["Sr", "16g", 0.1443, 0.1685, 0.3347], ["Bi", "8d", 0.199, 0, 0], ["Sb", "8f", 0, 0.1178, 0.6181]], "relaxed_in": "r²SCAN+rVV10", "starting_structure": "a calculated one from the Alexandria database"}, "ground_state": {"method": "r²SCAN+rVV10", "program": "dft", "energy_above_hull_meV_per_atom": 8, "magnetic_order": "none"}, "notes_on_the_results": {"notes": ["With spin–orbit coupling r²SCAN's bands have no gap, against 0.09 eV without it, and a metal's spectrum with the coupling hasn't been set up here."]}, "run_times": {"this_calculation": ["r²SCAN single point, 2 runs (18 atoms): 21 s (3×3×3 k-mesh) and 30 s (72 k-points) on 4 vCPUs (Intel Xeon).", "r²SCAN single point with band energies, 4 runs (18 atoms, 36 k-points): from 15 s (bands at 12 k-points) to 44 s (bands at 35 k-points) on 16 vCPUs (Intel Xeon), summing to 97 s.", "r²SCAN+SOC single point with band energies (18 atoms, 3×3×3 k-mesh, with a search for the band edges over many further k-points): 31 s on 16 vCPUs (Intel Xeon).", "Together these used 38 vCPU-minutes."]}}